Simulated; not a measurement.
{"formula": "LiI", "space_group": "Fm-3m", "property": "the optical frequencies, with the atoms that move in each", "method": {"name": "lattice dynamics at Γ, starting from the crystal as relaxed in PBE0", "program": "our DFT code", "run_in": "PBE0", "as_run": ["Our DFT code calculated the vibrations at Γ by perturbation theory in PBE0, for the relaxed crystal."], "in_general": "The harmonic frequencies at the zone centre of the primitive cell are calculated in the ground state's own method and magnetic order, for a metal or an insulator. They leave out the longitudinal shift, anharmonicity and the rest of the zone, so they can't show that a crystal is stable. Against 15 or more crystals' measurements, r²SCAN's and HSE06's highest frequency was typically 2 or 3% off, more if soft. Our DFT code gives the force constants, or VASP the forces on displaced atoms, from which our own scripts take them. The scripts impose the crystal's symmetry and the acoustic sum rule, and find the modes."}, "notes": ["Our DFT code calculated the vibrations at Γ by perturbation theory in PBE0, for the relaxed crystal."], "structure": {"cell": {"a": 5.999}, "sites": [["Li", "4a", 0, 0, 0], ["I", "4b", 0.5, 0.5, 0.5]], "relaxed_in": "PBE0", "starting_structure": "a measured one from the Crystallography Open Database"}, "values": {"lowest_optical_vibration_at_Γ_in_cm⁻¹": 118, "highest_vibration_at_Γ_without_the_longitudinal_shift_in_cm⁻¹": 118}, "notes_on_the_results": {"notes": ["Optical vibrations at Γ in cm⁻¹: 118 (×3). Its kinetic energy is 95% Li. In a polar crystal these are the transverse frequencies.", "Each element's frequency in cm⁻¹, if one of its atoms moved in every primitive cell, all in step, with the other atoms held, as a root mean square over sites and directions: Li 115 and I 27. The root mean square of all the frequencies at Γ, with the three acoustic ones as zero, is 83 cm⁻¹."]}, "run_times": {"this_calculation": ["Our DFT code, PBE0 DFPT Γ-point phonons with their ground state (2 atoms, 6×6×6 k-mesh): 21 s on 16 vCPUs (Intel Xeon)."]}}